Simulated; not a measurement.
{"formula": "SnVO(PO4)", "space_group": "P-1", "property": "infrared spectrum", "method": {"name": "r²SCAN+U (U = 1 eV on V), from the harmonic vibrations at Γ and the Born charges, with those charges from Berry phases, and with the electronic permittivity in HSE06", "program": "dft", "known_error": "In our tests of r²SCAN on 200 measured infrared and Raman lines of 41 crystals, half of the frequencies were within 1.6% and nine in ten within 7%, soft ones worst, but no intensity was compared with a measurement; none of those tests was on a magnet."}, "notes": ["In our tests HSE06's electronic permittivity was 5% below the measured one in MnO, and 7 to 25% below PBEsol+U's in four oxides.", "By symmetry, the optical modes are 24Ag, seen in Raman spectra alone; and 21Au, seen in infrared spectra alone.", "The lines are at their harmonic, transverse frequencies. Stability away from Γ wasn't calculated. Intensities are areas, averaged over directions and for a mole of the formula as it's written. A relative one has the largest as 100, and is null where symmetry forbids the line. Only the main shares of the kinetic energy are given. A line with no motion named may still stretch bonds.", "The values leave out spin–orbit coupling.", "The remaining notes are on the crystal's structure and ground state.", "In our tests on oxides, the gap in r²SCAN with a U missed measured ones by 0.5 eV on average, and was about as often too wide as too narrow.", "r²SCAN+U can choose the wrong magnetic order, or give one to a crystal that really has none."], "caution": "Some of these results are doubtful; see the notes after them.", "values": {"infrared_active_lines": 21, "strongest_line_cm-1": 1045, "its_intensity_km_per_mol": 1486, "total_intensity_km_per_mol": 8553, "highest_polar_longitudinal_frequency_cm-1": 1151, "lines": [{"frequency_cm-1": 57, "symmetry": "Ag", "relative_intensity": null, "raman_active": true, "kinetic_energy": "Sn 93%"}, {"frequency_cm-1": 76, "symmetry": "Au", "relative_intensity": 23, "raman_active": false, "kinetic_energy": "Sn 56%, O 26%"}, {"frequency_cm-1": 84, "symmetry": "Ag", "relative_intensity": null, "raman_active": true, "kinetic_energy": "Sn 98%"}, {"frequency_cm-1": 111, "symmetry": "Au", "relative_intensity": 10, "raman_active": false, "kinetic_energy": "Sn 55%, O 27%"}, {"frequency_cm-1": 137, "symmetry": "Ag", "relative_intensity": null, "raman_active": true, "kinetic_energy": "O 80%", "motion": "turns PO₄ groups"}, {"frequency_cm-1": 145, "symmetry": "Ag", "relative_intensity": null, "raman_active": true, "kinetic_energy": "O 68%"}, {"frequency_cm-1": 149, "symmetry": "Au", "relative_intensity": 11, "raman_active": false, "kinetic_energy": "Sn 43%, O 40%"}, {"frequency_cm-1": 171, "symmetry": "Ag", "relative_intensity": null, "raman_active": true, "kinetic_energy": "O 47%, Sn 39%"}, {"frequency_cm-1": 183, "symmetry": "Ag", "relative_intensity": null, "raman_active": true, "kinetic_energy": "O 56%, Sn 33%"}, {"frequency_cm-1": 189, "symmetry": "Au", "relative_intensity": 2, "raman_active": false, "kinetic_energy": "O 98%", "motion": "turns PO₄ groups"}, {"frequency_cm-1": 195, "symmetry": "Ag", "relative_intensity": null, "raman_active": true, "kinetic_energy": "O 44%, V 32%, P 19%"}, {"frequency_cm-1": 215, "symmetry": "Au", "relative_intensity": 3, "raman_active": false, "kinetic_energy": "O 83%", "motion": "turns PO₄ groups"}, {"frequency_cm-1": 225, "symmetry": "Ag", "relative_intensity": null, "raman_active": true, "kinetic_energy": "O 67%, P 19%", "motion": "shifts PO₄ groups"}, {"frequency_cm-1": 252, "symmetry": "Au", "relative_intensity": 5, "raman_active": false, "kinetic_energy": "O 69%, V 25%", "motion": "turns PO₄ groups"}, {"frequency_cm-1": 256, "symmetry": "Ag", "relative_intensity": null, "raman_active": true, "kinetic_energy": "O 61%, V 22%, P 16%"}, {"frequency_cm-1": 277, "symmetry": "Ag", "relative_intensity": null, "raman_active": true, "kinetic_energy": "V 73%, O 26%"}, {"frequency_cm-1": 295, "symmetry": "Au", "relative_intensity": 2, "raman_active": false, "kinetic_energy": "O 65%, V 28%"}, {"frequency_cm-1": 311, "symmetry": "Au", "relative_intensity": 16, "raman_active": false, "kinetic_energy": "V 47%, O 43%"}, {"frequency_cm-1": 321, "symmetry": "Ag", "relative_intensity": null, "raman_active": true, "kinetic_energy": "V 52%, O 42%", "motion": "stretches V–O"}, {"frequency_cm-1": 333, "symmetry": "Au", "relative_intensity": 27, "raman_active": false, "kinetic_energy": "O 73%, V 22%", "motion": "stretches V–O"}, {"frequency_cm-1": 362, "symmetry": "Ag", "relative_intensity": null, "raman_active": true, "kinetic_energy": "O 53%, V 45%"}, {"frequency_cm-1": 364, "symmetry": "Au", "relative_intensity": 9, "raman_active": false, "kinetic_energy": "O 85%", "motion": "bends PO₄ groups"}, {"frequency_cm-1": 388, "symmetry": "Au", "relative_intensity": 54, "raman_active": false, "kinetic_energy": "O 57%, V 41%", "motion": "stretches V–O"}, {"frequency_cm-1": 393, "symmetry": "Ag", "relative_intensity": null, "raman_active": true, "kinetic_energy": "O 87%"}, {"frequency_cm-1": 409, "symmetry": "Ag", "relative_intensity": null, "raman_active": true, "kinetic_energy": "O 99%", "motion": "bends PO₄ groups"}, {"frequency_cm-1": 431, "symmetry": "Ag", "relative_intensity": null, "raman_active": true, "kinetic_energy": "O 97%", "motion": "stretches V–O"}, {"frequency_cm-1": 433, "symmetry": "Au", "relative_intensity": 5, "raman_active": false, "kinetic_energy": "O 96%", "motion": "bends PO₄ groups"}, {"frequency_cm-1": 447, "symmetry": "Ag", "relative_intensity": null, "raman_active": true, "kinetic_energy": "O 87%", "motion": "bends PO₄ groups"}, {"frequency_cm-1": 448, "symmetry": "Au", "relative_intensity": 57, "raman_active": false, "kinetic_energy": "O 86%"}, {"frequency_cm-1": 513, "symmetry": "Au", "relative_intensity": 42, "raman_active": false, "kinetic_energy": "O 76%, P 16%", "motion": "stretches V–O"}, {"frequency_cm-1": 529, "symmetry": "Au", "relative_intensity": 9, "raman_active": false, "kinetic_energy": "O 78%, P 18%", "motion": "bends PO₄ groups"}, {"frequency_cm-1": 548, "symmetry": "Ag", "relative_intensity": null, "raman_active": true, "kinetic_energy": "O 74%, P 23%", "motion": "bends PO₄ groups"}, {"frequency_cm-1": 571, "symmetry": "Au", "relative_intensity": 16, "raman_active": false, "kinetic_energy": "O 65%, P 34%", "motion": "bends PO₄ groups"}, {"frequency_cm-1": 584, "symmetry": "Ag", "relative_intensity": null, "raman_active": true, "kinetic_energy": "O 71%, P 27%", "motion": "bends PO₄ groups"}, {"frequency_cm-1": 602, "symmetry": "Ag", "relative_intensity": null, "raman_active": true, "kinetic_energy": "O 87%", "motion": "stretches V–O"}, {"frequency_cm-1": 603, "symmetry": "Au", "relative_intensity": 7, "raman_active": false, "kinetic_energy": "O 65%, P 28%", "motion": "bends PO₄ groups"}, {"frequency_cm-1": 615, "symmetry": "Ag", "relative_intensity": null, "raman_active": true, "kinetic_energy": "O 74%, P 21%", "motion": "bends PO₄ groups"}, {"frequency_cm-1": 970, "symmetry": "Au", "relative_intensity": 7, "raman_active": false, "kinetic_energy": "O 93%", "motion": "stretches P–O"}, {"frequency_cm-1": 970, "symmetry": "Ag", "relative_intensity": null, "raman_active": true, "kinetic_energy": "O 71%, P 29%", "motion": "stretches P–O"}, {"frequency_cm-1": 981, "symmetry": "Ag", "relative_intensity": null, "raman_active": true, "kinetic_energy": "O 70%, P 30%", "motion": "stretches P–O antisymmetrically"}, {"frequency_cm-1": 988, "symmetry": "Au", "relative_intensity": 84, "raman_active": false, "kinetic_energy": "O 61%, P 39%", "motion": "stretches P–O antisymmetrically"}, {"frequency_cm-1": 1001, "symmetry": "Ag", "relative_intensity": null, "raman_active": true, "kinetic_energy": "O 70%, P 30%", "motion": "stretches P–O antisymmetrically"}, {"frequency_cm-1": 1007, "symmetry": "Au", "relative_intensity": 86, "raman_active": false, "kinetic_energy": "O 62%, P 38%", "motion": "stretches P–O antisymmetrically"}, {"frequency_cm-1": 1022, "symmetry": "Ag", "relative_intensity": null, "raman_active": true, "kinetic_energy": "O 65%, P 35%", "motion": "stretches P–O antisymmetrically"}, {"frequency_cm-1": 1045, "symmetry": "Au", "relative_intensity": 100, "raman_active": false, "kinetic_energy": "O 66%, P 34%", "motion": "stretches P–O antisymmetrically"}]}, "structure": {"cell": {"a": 5.267, "b": 6.579, "c": 6.87, "alpha": 112.88, "beta": 107.63, "gamma": 95.56}, "sites": [["Sn", "2i", 0.0995, 0.2778, 0.0305], ["V", "2i", 0.3411, 0.8646, 0.7407], ["P", "2i", 0.325, 0.3074, 0.6037], ["O", "2i", 0.0695, 0.2628, 0.3956], ["O", "2i", 0.2639, 0.1661, 0.726], ["O", "2i", 0.2779, 1.0028, 0.0379], ["O", "2i", 0.4075, 0.5637, 0.7708], ["O", "2i", 0.4352, 0.7572, 0.4696]], "relaxed_in": "r²SCAN+U (U = 1 eV on V)", "starting_structure": "a calculated one from the Materials Project"}, "ground_state": {"method": "r²SCAN+U", "program": "dft", "energy_above_hull_meV_per_atom": 0, "magnetic_order": "antiferromagnetic"}, "notes_on_the_results": {"notes": ["The second strongest line, at 1007 cm⁻¹, is 86% as strong as the strongest, so a small error could make them change places.", "The Born charges, as means over directions and each element's atoms, are 3.37 for Sn, 3.71 for V, 4.32 for P and −2.28 for O."]}, "run_times": {"this_property": ["r²SCAN+U finite-difference Γ-point phonons with their ground state (16 atoms, 150 k-points, spin-polarised): 81 min on 16 vCPUs (Intel Xeon).", "r²SCAN+U single point with Berry-phase polarisation, 49 runs (16 atoms, 252 k-points, spin-polarised): 1.7 to 4.8 min each on 16 vCPUs, summing to 2.2 h.", "HSE06 single point (16 atoms, 45 k-points, spin-polarised): 11 min on 16 vCPUs (AMD EPYC).", "HSE06 DFPT permittivity and Born charges with their ground state (16 atoms, 45 k-points, 288-point k-mesh for the field's response in a reduced basis, 12-point k-mesh for the exact exchange in that response, spin-polarised): 83 min on 32 vCPUs (AMD EPYC).", "Together these used 103 vCPU-hours."]}}